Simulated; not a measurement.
{"series": "the passivants of one O vacancy (at O153, a vacancy of O) in a stack of SiO₂ on Si(001) (model 3), by the passivant", "what_changes": "the passivant", "about": "These values are gathered from the members' own records, and the series may have further members that aren't given here. A pair of members is compared in the methods that have both. The methods disagree on it if two put it in opposite orders, each by more than any stated margin, and it's otherwise too close to tell if one is within that margin. Signs are counted likewise. A percentage is null where the mean size is within the margin. Agreement between methods doesn't show that they're right.", "quantities": [{"quantity": "the binding energy against the free atoms or radicals, in eV, with the Fermi level at mid-gap in Si", "methods_and_checks": ["Plane-wave PAW DFT, with waves that fade out about a cutoff of 510 eV and end at 561, the one k-point (¼, ¼, ¼) and 0.01 eV of Gaussian smearing. The meta-GGA r²SCAN and the screened hybrid HSE06 each relaxed all the atoms, at a fixed lattice. The learned potential PET-MAD proposed the forms. Each defect is in its lowest held charge, and a group such as OH is whole unless a note says otherwise. A layer's band edges are calculated apart, in the same functional on a k-mesh, and lined up by the potential at its inner atoms. They are the bulk material's, and lack a thin layer's confinement, though a monolayer's are those of the lone sheet. A crystal's have r²SCAN's shift from spin–orbit coupling, which nothing else has, and a glass's lie in the tails of its bands. Against 10 measured activation energies of H₂'s reaction with dangling bonds and of the H's loss, with zero-point terms, HSE06 was 0.35 eV off on average (16% of their size). That missed our marks, but beat predicting no change between like cases. The others' mean misses were: HISS 0.36 eV (17%), r²SCAN 0.39 eV (18%). At the Si and Ge of a channel, its barriers counted from H₂ in the gas were on average 0.33 eV too low (21%), and its energies to free an H atom 0.48 eV too high (18%). Some of the measured barriers count from H₂ dissolved in the oxide, which could move that first error by 0.1 eV (6%) either way. Those are all in Si, SiGe, SiC or SiO₂, and no other material's, passivant's or step's energy was checked. r²SCAN's anharmonic X–H stretches were on average 2.6% from 12 measured ones, some of them on free surfaces. That failed our check, as it did no better between like cases than predicting no change. Against 10 measured levels of dangling bonds at Si and SiC under SiO₂, HSE06 was 0.58 eV off on average (28% of the gap). That failed our check, as it did no better between like cases than predicting no change. On Si its +1/0 levels were on average 0.31 eV too low (28%), and its 0/−1 levels 0.13 eV too high (12%). On SiC those of a C adatom over a second-layer C, which may not be the measured centre, were 2.01 eV too high (62%). Against 46 measured levels of main-group defects in bulk crystals, placed in the middle of such stacks' channels, HSE06 gave a value for 43, and was 0.13 eV off on average (7% of the gap). That missed our marks, but beat predicting no change between like cases. Against 24 measured levels of transition metals placed likewise, HSE06 was 0.18 eV off on average (13% of the gap). That passed our check. Against 9 measured levels in insulators, which are less surely assigned, HSE06 gave a value for 7, and was 0.54 eV off on average (8% of the insulator's calculated gap), mostly too low. That missed our marks, but beat predicting no change between like cases. Against 36 measured valence offsets at insulators, HSE06 was 0.73 eV off on average (36% of their size), mostly too low. That missed our marks, but beat predicting no change between like cases. HSE06's isotropic hyperfine couplings were a median of 22% from 9 measured ones. That missed our marks, but beat predicting no change between like cases. For SiO₂ on Si(001) (model 3), the HSE06 barrier for holes from Si into amorphous SiO₂, as a mean over its interfaces, is 0.69 eV (15%) under the median of 4 laboratories' measurements. For SiO₂ on Si(001) (model 3), the HSE06 barrier for electrons from the valence edge of Si into amorphous SiO₂, as a mean over its interfaces, is 0.55 eV (13%) under the median of 2 laboratories' measurements. On SiO₂ on Si(001) (model 3): The disorder of so small a cell leaves a built-in field of about 0.5 V/nm in the film, in HSE06, which shifts its levels with depth."], "members": [{"member": "2 H", "note": "In HSE06's charge +4 the passivant has left the vacancy's neighbours, and bonds only to O176 and O201. That charge's energies and levels are those of the open vacancy with the passivant beside it. In HSE06's charge +3 the passivant has left the vacancy's neighbours, and bonds only to O176 and O201. That charge's energies and levels are those of the open vacancy with the passivant beside it. In HSE06's charge +2 the passivant has left the vacancy's neighbours, and bonds only to O193 and O201. That charge's energies and levels are those of the open vacancy with the passivant beside it. Bare: In HSE06 these atoms have left their sites in the clean stack, by up to 1.8 Å: in charge +2, Si118, Si137, O152 and O188; in charge +1, Si137. The energies and levels of such a charge include that rearrangement. With the passivant: In HSE06 these atoms have left their sites in the clean stack, by up to 1.7 Å: in charge +4 and +3, Si118, Si137, O152 and O188; in charge 0, Si118. The energies and levels of such a charge include that rearrangement. With the passivant: In HSE06's charge +4 and +3 the defect's rebonding has left Si102 short of a bond, about 5 Å away and 1.1 Å into the Si from interface 1, Si(001) under SiO₂. In charge +3 an unpaired electron is centred there. A carrier on such an atom counts as staying at the defect, but the place given and the model of the images don't follow it there. With the passivant: In HSE06's charge +4 and +3 one of the stack's own H atoms has left its bond (Si102–H109), which makes another defect. Its energy and levels include that reaction.", "HSE06": 5.83, "HISS": 6.17, "r²SCAN": 5.9}, {"member": "F", "note": "At mid-gap HSE06 has the charge 0 when bare, and +1 with the passivant. Bare: In HSE06 these atoms have left their sites in the clean stack, by up to 1.8 Å: in charge +2, Si118, Si137, O152 and O188; in charge +1, Si137. The energies and levels of such a charge include that rearrangement.", "HSE06": 4.83, "HISS": 5.23, "r²SCAN": 4.91}, {"member": "H and OH", "note": "Bare: In HSE06 these atoms have left their sites in the clean stack, by up to 1.8 Å: in charge +2, Si118, Si137, O152 and O188; in charge +1, Si137. The energies and levels of such a charge include that rearrangement.", "HSE06": 7.49, "HISS": 7.9, "r²SCAN": 7.63}, {"member": "N", "note": "At mid-gap HSE06 has the charge 0 when bare, and −1 with the passivant. Bare: In HSE06 these atoms have left their sites in the clean stack, by up to 1.8 Å: in charge +2, Si118, Si137, O152 and O188; in charge +1, Si137. The energies and levels of such a charge include that rearrangement.", "HSE06": 6.29, "HISS": 6.36, "r²SCAN": 6.42}], "agreement": {"margin": 0.05, "all methods": {"on_each_member's_sign": {"agree": 4, "disagree": 0}, "on_each_pair's_order": {"agree": 6, "disagree": 0}}, "HISS against HSE06": {"on_each_member's_sign": {"agree": 4, "disagree": 0}, "on_each_pair's_order": {"agree": 6, "disagree": 0}, "mean_difference": 0.305, "mean_absolute_difference_as_percent_of_the_mean_size": 5.0, "mean_absolute_difference_in_changes_between_members_as_percent_of_their_mean_size": 12.8}, "r²SCAN against HSE06": {"on_each_member's_sign": {"agree": 4, "disagree": 0}, "on_each_pair's_order": {"agree": 6, "disagree": 0}, "mean_difference": 0.105, "mean_absolute_difference_as_percent_of_the_mean_size": 1.7, "mean_absolute_difference_in_changes_between_members_as_percent_of_their_mean_size": 3.1}}}, {"quantity": "the energy that passivation takes up, in eV, with atoms exchanged with their elements and the Fermi level at mid-gap in Si", "methods_and_checks": ["Plane-wave PAW DFT, with waves that fade out about a cutoff of 510 eV and end at 561, the one k-point (¼, ¼, ¼) and 0.01 eV of Gaussian smearing. The meta-GGA r²SCAN and the screened hybrid HSE06 each relaxed all the atoms, at a fixed lattice. The learned potential PET-MAD proposed the forms. Each defect is in its lowest held charge, and a group such as OH is whole unless a note says otherwise. A layer's band edges are calculated apart, in the same functional on a k-mesh, and lined up by the potential at its inner atoms. They are the bulk material's, and lack a thin layer's confinement, though a monolayer's are those of the lone sheet. A crystal's have r²SCAN's shift from spin–orbit coupling, which nothing else has, and a glass's lie in the tails of its bands. Against 10 measured activation energies of H₂'s reaction with dangling bonds and of the H's loss, with zero-point terms, HSE06 was 0.35 eV off on average (16% of their size). That missed our marks, but beat predicting no change between like cases. The others' mean misses were: HISS 0.36 eV (17%), r²SCAN 0.39 eV (18%). At the Si and Ge of a channel, its barriers counted from H₂ in the gas were on average 0.33 eV too low (21%), and its energies to free an H atom 0.48 eV too high (18%). Some of the measured barriers count from H₂ dissolved in the oxide, which could move that first error by 0.1 eV (6%) either way. Those are all in Si, SiGe, SiC or SiO₂, and no other material's, passivant's or step's energy was checked. r²SCAN's anharmonic X–H stretches were on average 2.6% from 12 measured ones, some of them on free surfaces. That failed our check, as it did no better between like cases than predicting no change. Against 10 measured levels of dangling bonds at Si and SiC under SiO₂, HSE06 was 0.58 eV off on average (28% of the gap). That failed our check, as it did no better between like cases than predicting no change. On Si its +1/0 levels were on average 0.31 eV too low (28%), and its 0/−1 levels 0.13 eV too high (12%). On SiC those of a C adatom over a second-layer C, which may not be the measured centre, were 2.01 eV too high (62%). Against 46 measured levels of main-group defects in bulk crystals, placed in the middle of such stacks' channels, HSE06 gave a value for 43, and was 0.13 eV off on average (7% of the gap). That missed our marks, but beat predicting no change between like cases. Against 24 measured levels of transition metals placed likewise, HSE06 was 0.18 eV off on average (13% of the gap). That passed our check. Against 9 measured levels in insulators, which are less surely assigned, HSE06 gave a value for 7, and was 0.54 eV off on average (8% of the insulator's calculated gap), mostly too low. That missed our marks, but beat predicting no change between like cases. Against 36 measured valence offsets at insulators, HSE06 was 0.73 eV off on average (36% of their size), mostly too low. That missed our marks, but beat predicting no change between like cases. HSE06's isotropic hyperfine couplings were a median of 22% from 9 measured ones. That missed our marks, but beat predicting no change between like cases. For SiO₂ on Si(001) (model 3), the HSE06 barrier for holes from Si into amorphous SiO₂, as a mean over its interfaces, is 0.69 eV (15%) under the median of 4 laboratories' measurements. For SiO₂ on Si(001) (model 3), the HSE06 barrier for electrons from the valence edge of Si into amorphous SiO₂, as a mean over its interfaces, is 0.55 eV (13%) under the median of 2 laboratories' measurements. On SiO₂ on Si(001) (model 3): The disorder of so small a cell leaves a built-in field of about 0.5 V/nm in the film, in HSE06, which shifts its levels with depth."], "members": [{"member": "2 H", "note": "In HSE06's charge +4 the passivant has left the vacancy's neighbours, and bonds only to O176 and O201. That charge's energies and levels are those of the open vacancy with the passivant beside it. In HSE06's charge +3 the passivant has left the vacancy's neighbours, and bonds only to O176 and O201. That charge's energies and levels are those of the open vacancy with the passivant beside it. In HSE06's charge +2 the passivant has left the vacancy's neighbours, and bonds only to O193 and O201. That charge's energies and levels are those of the open vacancy with the passivant beside it. Bare: In HSE06 these atoms have left their sites in the clean stack, by up to 1.8 Å: in charge +2, Si118, Si137, O152 and O188; in charge +1, Si137. The energies and levels of such a charge include that rearrangement. With the passivant: In HSE06 these atoms have left their sites in the clean stack, by up to 1.7 Å: in charge +4 and +3, Si118, Si137, O152 and O188; in charge 0, Si118. The energies and levels of such a charge include that rearrangement. With the passivant: In HSE06's charge +4 and +3 the defect's rebonding has left Si102 short of a bond, about 5 Å away and 1.1 Å into the Si from interface 1, Si(001) under SiO₂. In charge +3 an unpaired electron is centred there. A carrier on such an atom counts as staying at the defect, but the place given and the model of the images don't follow it there. With the passivant: In HSE06's charge +4 and +3 one of the stack's own H atoms has left its bond (Si102–H109), which makes another defect. Its energy and levels include that reaction.", "HSE06": -1.3, "HISS": -1.65, "r²SCAN": -1.23}, {"member": "F", "note": "At mid-gap HSE06 has the charge 0 when bare, and +1 with the passivant. Bare: In HSE06 these atoms have left their sites in the clean stack, by up to 1.8 Å: in charge +2, Si118, Si137, O152 and O188; in charge +1, Si137. The energies and levels of such a charge include that rearrangement.", "HSE06": -4.05, "HISS": -4.58, "r²SCAN": -4.05}, {"member": "H and OH", "note": "Bare: In HSE06 these atoms have left their sites in the clean stack, by up to 1.8 Å: in charge +2, Si118, Si137, O152 and O188; in charge +1, Si137. The energies and levels of such a charge include that rearrangement.", "HSE06": -4.84, "HISS": -5.41, "r²SCAN": -4.84}, {"member": "N", "note": "At mid-gap HSE06 has the charge 0 when bare, and −1 with the passivant. Bare: In HSE06 these atoms have left their sites in the clean stack, by up to 1.8 Å: in charge +2, Si118, Si137, O152 and O188; in charge +1, Si137. The energies and levels of such a charge include that rearrangement.", "HSE06": -1.38, "HISS": -1.68, "r²SCAN": -1.64}], "agreement": {"margin": 0.05, "all methods": {"on_each_member's_sign": {"agree": 4, "disagree": 0}, "on_each_pair's_order": {"agree": 5, "disagree": 0, "too_close_to_tell": 1}}, "HISS against HSE06": {"on_each_member's_sign": {"agree": 4, "disagree": 0}, "on_each_pair's_order": {"agree": 5, "disagree": 0, "too_close_to_tell": 1}, "mean_difference": -0.438, "mean_absolute_difference_as_percent_of_the_mean_size": 15.1, "mean_absolute_difference_in_changes_between_members_as_percent_of_their_mean_size": 7.4}, "r²SCAN against HSE06": {"on_each_member's_sign": {"agree": 4, "disagree": 0}, "on_each_pair's_order": {"agree": 6, "disagree": 0}, "mean_difference": -0.0475, "mean_absolute_difference_as_percent_of_the_mean_size": 2.9, "mean_absolute_difference_in_changes_between_members_as_percent_of_their_mean_size": 7.4}}}, {"quantity": "the level 0/−1 with the passivant, in eV over the valence edge of Si", "methods_and_checks": ["Plane-wave PAW DFT, with waves that fade out about a cutoff of 510 eV and end at 561, the one k-point (¼, ¼, ¼) and 0.01 eV of Gaussian smearing. The meta-GGA r²SCAN and the screened hybrid HSE06 each relaxed all the atoms, at a fixed lattice. The learned potential PET-MAD proposed the forms. Each defect is in its lowest held charge, and a group such as OH is whole unless a note says otherwise. A layer's band edges are calculated apart, in the same functional on a k-mesh, and lined up by the potential at its inner atoms. They are the bulk material's, and lack a thin layer's confinement, though a monolayer's are those of the lone sheet. A crystal's have r²SCAN's shift from spin–orbit coupling, which nothing else has, and a glass's lie in the tails of its bands. Against 10 measured activation energies of H₂'s reaction with dangling bonds and of the H's loss, with zero-point terms, HSE06 was 0.35 eV off on average (16% of their size). That missed our marks, but beat predicting no change between like cases. The others' mean misses were: HISS 0.36 eV (17%), r²SCAN 0.39 eV (18%). At the Si and Ge of a channel, its barriers counted from H₂ in the gas were on average 0.33 eV too low (21%), and its energies to free an H atom 0.48 eV too high (18%). Some of the measured barriers count from H₂ dissolved in the oxide, which could move that first error by 0.1 eV (6%) either way. Those are all in Si, SiGe, SiC or SiO₂, and no other material's, passivant's or step's energy was checked. r²SCAN's anharmonic X–H stretches were on average 2.6% from 12 measured ones, some of them on free surfaces. That failed our check, as it did no better between like cases than predicting no change. Against 10 measured levels of dangling bonds at Si and SiC under SiO₂, HSE06 was 0.58 eV off on average (28% of the gap). That failed our check, as it did no better between like cases than predicting no change. On Si its +1/0 levels were on average 0.31 eV too low (28%), and its 0/−1 levels 0.13 eV too high (12%). On SiC those of a C adatom over a second-layer C, which may not be the measured centre, were 2.01 eV too high (62%). Against 46 measured levels of main-group defects in bulk crystals, placed in the middle of such stacks' channels, HSE06 gave a value for 43, and was 0.13 eV off on average (7% of the gap). That missed our marks, but beat predicting no change between like cases. Against 24 measured levels of transition metals placed likewise, HSE06 was 0.18 eV off on average (13% of the gap). That passed our check. Against 9 measured levels in insulators, which are less surely assigned, HSE06 gave a value for 7, and was 0.54 eV off on average (8% of the insulator's calculated gap), mostly too low. That missed our marks, but beat predicting no change between like cases. Against 36 measured valence offsets at insulators, HSE06 was 0.73 eV off on average (36% of their size), mostly too low. That missed our marks, but beat predicting no change between like cases. HSE06's isotropic hyperfine couplings were a median of 22% from 9 measured ones. That missed our marks, but beat predicting no change between like cases. For SiO₂ on Si(001) (model 3), the HSE06 barrier for holes from Si into amorphous SiO₂, as a mean over its interfaces, is 0.69 eV (15%) under the median of 4 laboratories' measurements. For SiO₂ on Si(001) (model 3), the HSE06 barrier for electrons from the valence edge of Si into amorphous SiO₂, as a mean over its interfaces, is 0.55 eV (13%) under the median of 2 laboratories' measurements. On SiO₂ on Si(001) (model 3): The disorder of so small a cell leaves a built-in field of about 0.5 V/nm in the film, in HSE06, which shifts its levels with depth."], "members": [{"member": "F", "note": "Bare: In HSE06 these atoms have left their sites in the clean stack, by up to 1.8 Å: in charge +2, Si118, Si137, O152 and O188; in charge +1, Si137. The energies and levels of such a charge include that rearrangement.", "HSE06": 1.58, "HISS": 2.12, "TASK": 1.13, "r²SCAN": 1.2}, {"member": "N", "note": "Bare: In HSE06 these atoms have left their sites in the clean stack, by up to 1.8 Å: in charge +2, Si118, Si137, O152 and O188; in charge +1, Si137. The energies and levels of such a charge include that rearrangement.", "HSE06": -0.2, "HISS": 0.12, "TASK": -0.66}], "agreement": {"margin": 0.05, "HISS against HSE06": {"on_each_member's_sign": {"agree": 1, "disagree": 1}, "on_each_pair's_order": {"agree": 1, "disagree": 0}, "mean_difference": 0.43, "mean_absolute_difference_as_percent_of_the_mean_size": 48.3, "mean_absolute_difference_in_changes_between_members_as_percent_of_their_mean_size": 12.4}, "TASK against HSE06": {"on_each_member's_sign": {"agree": 2, "disagree": 0}, "on_each_pair's_order": {"agree": 1, "disagree": 0}, "mean_difference": -0.455, "mean_absolute_difference_as_percent_of_the_mean_size": 51.1, "mean_absolute_difference_in_changes_between_members_as_percent_of_their_mean_size": 0.6}}}]}